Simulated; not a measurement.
{"formula": "K4Np3S8", "space_group": "R-3m", "property": "electric field gradients and quadrupole couplings", "method": {"name": "r²SCAN+rVV10", "program": "dft", "known_error": "In our tests on 74 crystals, none a known magnet or with a U, 83 quadrupole couplings lay typically 10% from the measured ones, but small ones can be far off, and in four salts with nearly degenerate d orbitals Fe's Mössbauer splittings were mostly 1.6 to 3 times too large."}, "notes": ["The gradients are for atoms at rest. Vzz is the tensor's principal value of largest size. A coupling is the size of eQVzz/h, for the isotope's tabulated quadrupole moment Q (Stone, IAEA, INDC(NDS)-0833, 2021). A site's number counts its element's sites in the structure's order.", "Spin–orbit coupling is left out, which can move the gradients at and beside Np. In our tests it moved some heavy elements' by next to nothing, and Bi's in Bi₂Se₃ by over half.", "The gradients are those of the magnetic state, whose order, uneven filling of the orbitals or slight distortion can give a site a gradient or an asymmetry that the structure's symmetry forbids. Where it makes a site's atoms differ, the largest is given. An NQR line leaves out the hyperfine field of that order, which would split it.", "The remaining notes are on the crystal's structure and ground state.", "A partly filled 5f shell has several states in r²SCAN, and a calculation can end in one that is up to 0.1 eV per atom above the lowest, with another gap and another ranking of the magnetic orders.", "The ground state's moments on neptunium are the spins alone, without the orbital moments that spin–orbit coupling brings. The real moments on neptunium, and their order, may be quite different, or they may vanish.", "r²SCAN puts the filled 5f levels of neptunium too high and the empty ones too low, so the real gap may be much wider than r²SCAN's.", "r²SCAN+rVV10 can choose the wrong magnetic order, or give one to a crystal that really has none."], "caution": "Some of these results are doubtful; see the notes after them.", "values": {"sites": {"K1": {"Vzz_1e21_V_per_m2": -2.3, "asymmetry": 0.0, "Vzz_axis": "along c", "isotope": "39K", "quadrupole_coupling_size_MHz": 3.35, "highest_NQR_line_MHz": 1.68}, "K2": {"Vzz_1e21_V_per_m2": 3.28, "asymmetry": 0.0, "Vzz_axis": "along c (towards a neighbouring K)", "isotope": "39K", "quadrupole_coupling_size_MHz": 4.79, "highest_NQR_line_MHz": 2.39}, "K3": {"Vzz_1e21_V_per_m2": -1.58, "asymmetry": 0.0, "Vzz_axis": "along c (along its bonds to K and S)", "isotope": "39K", "quadrupole_coupling_size_MHz": 2.31, "highest_NQR_line_MHz": 1.15}, "Np": {"Vzz_1e21_V_per_m2": null}, "S1": {"Vzz_1e21_V_per_m2": -1.34, "asymmetry": 0.03, "isotope": "33S", "quadrupole_coupling_size_MHz": 2.25, "highest_NQR_line_MHz": 1.13}, "S2": {"Vzz_1e21_V_per_m2": -2.66, "asymmetry": 0.19, "isotope": "33S", "quadrupole_coupling_size_MHz": 4.47, "highest_NQR_line_MHz": 2.25}}}, "structure": {"cell": {"a": 8.235, "c": 23.112}, "sites": [["K", "3a", 0, 0, 0], ["K", "3b", 0, 0, 0.5], ["K", "6c", 0, 0, 0.3574], ["Np", "9d", 0.5, 0, 0.5], ["S", "6c", 0, 0, 0.2271], ["S", "18h", 0.1497, 0.8503, 0.1031]], "relaxed_in": "r²SCAN+rVV10", "starting_structure": "a calculated one from the Alexandria database"}, "ground_state": {"method": "r²SCAN+rVV10", "program": "dft", "energy_above_hull_meV_per_atom": 85, "magnetic_order": "antiferromagnetic"}, "notes_on_the_results": {"notes": ["In 10²¹ V/m², Vzz comes out as −20.7 (asymmetry 0.88) at Np. That isn't given as a value, since the f shell may be partly filled, and this calculation can't be relied on for which of its orbitals are filled.", "Where the asymmetry is near 1, Vzz's sign and axis say little."]}, "run_times": {"this_property": ["r²SCAN+rVV10 single point with electric field gradients (30 atoms, 54 k-points, spin-polarised): 21 min on 16 vCPUs (Intel Xeon)."]}}